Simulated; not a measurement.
{"formula": "Cs2TeSe4", "space_group": "C2/m", "property": "spin–orbit splittings at the band edges", "method": {"name": "r²SCAN with spin–orbit coupling", "program": "dft", "known_error": "In our tests on 11 semiconductors with no atom heavier than tellurium, r²SCAN's split-off energies were typically 5% under the measured ones (in Carrier and Wei, arXiv:cond-mat/0403409), while its gaps are usually too narrow, and its spin splittings have had only one test against measurement (Sakano et al., arXiv:1205.3005)."}, "notes": ["The bands, and so the gap, were made self-consistent with spin–orbit coupling, with no atom moved.", "The crystal has an inversion, which with time reversal keeps every level twofold, so no band's spins are split.", "Coordinates of k are in the reciprocal axes of the conventional cell.", "The remaining notes are on the crystal's structure and ground state.", "Without spin–orbit coupling, a narrow gap in r²SCAN+rVV10 of a compound of Sb, Te, Hg or Tl can be too wide as well as too narrow."], "structure": {"cell": {"a": 11.642, "b": 8.8, "c": 5.343, "beta": 116.09}, "sites": [["Cs", "4i", 0.3243, 0, 0.6642], ["Te", "2a", 0, 0, 0], ["Se", "8j", 0.0791, 0.2292, 0.7344]], "relaxed_in": "r²SCAN+rVV10", "starting_structure": "a calculated one, made by putting other elements into a structure from the Materials Project or the Crystallography Open Database and relaxing it with the learned potential PET-OMat"}, "values": {"r²SCAN_gap_without_the_coupling_eV": 1.19, "r²SCAN_gap_with_the_coupling_eV": 1.17, "valence_top_at": "near k = (0.54, 0.51, −0.3)", "conduction_bottom_at": "zone-boundary point k = (1, 0, −0.5)", "valence_spin_splitting_meV": 0, "valence_spin_splitting_coefficient_α_eV_Å": 0, "conduction_spin_splitting_meV": 0, "conduction_spin_splitting_coefficient_α_eV_Å": 0}, "ground_state": {"method": "r²SCAN+rVV10", "program": "dft", "energy_above_hull_meV_per_atom": 0, "magnetic_order": "none"}, "notes_on_the_results": {"notes": ["Without the coupling, neither edge is a threefold level that lies clear of the other bands, so no split-off energy is given."]}, "run_times": {"this_property": ["r²SCAN single point, 2 runs (7 atoms): 7 s (36 k-points) and 17 s (175 k-points) on 4 vCPUs (Intel Xeon 6975P-C).", "r²SCAN single point with band energies, 3 runs (7 atoms, 36 k-points): from 10 s (bands at 17 k-points) to 19 s (bands at 80 k-points) on 4 vCPUs (Intel Xeon 6975P-C), summing to 40 s.", "r²SCAN+SOC single point with band energies (7 atoms, 36 k-points, with a search for the band edges over many further k-points): 8 s on 16 vCPUs (AMD EPYC).", "Together these used 6.4 vCPU-minutes."]}}